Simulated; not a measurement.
{"formula": "Ba2Pd5Ga4", "space_group": "Fmmm", "property": "relaxed structure and formation energy", "method": {"name": "r²SCAN", "program": "dft", "known_error": "On alloys and other crystals with few anions or none in our tests, it missed measured formation enthalpies by 0.05 eV per atom and volumes by 1.5% on average. Its competing phases and elements may have used any of our builds. Put on one zero, their energies agreed within 0.13 meV per atom in nine of ten, but about one magnetic run in fifty ended in another state."}, "notes": ["A learned potential took the relaxation's first steps, and DFT finished it. No distortion of lower symmetry was looked for, except any that an order of spins or orbitals brings, so the crystal may be unstable against one.", "The hull is built from a list of measured and predicted phases of these elements, in the same method. Most of those were relaxed by a learned potential and then loosely by DFT, which in a few left the potential's cell as it was.", "In our tests the cohesive energies of 22 transition metals missed by 0.4 eV per atom on average, and a compound carries its elements' errors in proportion.", "The states at the Fermi level are averaged over about 0.1 eV.", "A label such as Pd1 counts that element's sites, in the structure's order.", "The formation energy is relative to bcc Ba, fcc Pd (ferromagnetic in r²SCAN, unlike the real metal; the moments lower that metal by about 10 meV per Pd atom) and α-Ga.", "Our list of phases has no other structure of this formula, so none was compared."], "structure": {"cell": {"a": 5.855, "b": 10.338, "c": 15.125}, "sites": [["Ba", "8i", 0, 0, 0.3653], ["Pd", "4a", 0, 0, 0], ["Pd", "8e", 0.25, 0.25, 0], ["Pd", "8f", 0.25, 0.25, 0.25], ["Ga", "16m", 0, 0.1632, 0.1271]], "relaxed_in": "r²SCAN", "before_relaxation": {"source": "a calculated one from the Alexandria database", "space_group": "Fmmm", "cell": {"a": 5.924, "b": 10.436, "c": 15.216}, "sites": [["Ba", "8i", 0, 0, 0.3652], ["Pd", "4a", 0, 0, 0], ["Pd", "8e", 0.25, 0.25, 0], ["Pd", "8f", 0.25, 0.25, 0.25], ["Ga", "16m", 0, 0.1611, 0.1277]]}}, "values": {"formation_energy_eV_per_atom": -0.733, "energy_above_hull_meV_per_atom": 26, "cohesive_energy_eV_per_atom": 4.0, "band_gap_eV": 0.0, "states_at_fermi_level_per_eV_per_atom": 0.51, "unenhanced_sommerfeld_coefficient_mJ_per_K2_per_mol_of_atoms": 1.21, "density_g_per_cm3": 7.88, "volume_Å3_per_atom": 20.81, "magnetic_order": "none", "dimensions_of_bonding": 3, "is_polar": false, "nearest_neighbours_Å": {"Pd–Ga": 2.53, "Ba–Ga": 3.38}, "neighbours": {"Ba": "8 Ga (4 at 3.38, 2 at 3.48 and 2 at 3.98 Å), 10 Pd (4 at 3.44, 2 at 3.57 and 4 at 3.60 Å) and 1 Ba at 4.08 Å", "Pd1": "4 Ga at 2.56 Å, 4 Pd at 2.97 Å and 4 Ba at 3.57 Å [distorted icosahedron]", "Pd2": "4 Ga at 2.58 Å, 4 Pd (2 at 2.93 and 2 at 2.97 Å) and 4 Ba at 3.60 Å", "Pd3": "4 Ga at 2.53 Å, 2 Pd at 2.93 Å and 4 Ba at 3.44 Å", "Ga": "5 Pd (2 at 2.53, 1 at 2.56 and 2 at 2.58 Å), 4 Ga (1 at 3.37, 2 at 3.43 and 1 at 3.85 Å) and 4 Ba (2 at 3.38, 1 at 3.48 and 1 at 3.98 Å)"}, "lowest_mixture_of_other_formulas": [{"formula": "BaPd3Ga2", "space_group": "Imma", "share_of_atoms": 0.545, "formation_energy_eV_per_atom": -0.776, "structure_is_from": "our own calculations"}, {"formula": "BaPd2Ga2", "space_group": "P2_1/c", "share_of_atoms": 0.455, "formation_energy_eV_per_atom": -0.739, "structure_is_by_analogy": true}], "energy_above_that_mixture_meV_per_atom": 26}, "notes_on_the_results": {"notes": ["The relaxed crystal is itself among the listed phases, one from Alexandria.", "No lower state came from starting with parallel spins."]}, "run_times": {"relaxation_and_ground_state": ["The learned potential PET-MAD, first guess at the structure, which DFT may not use (11 atoms): 12 s on 4 vCPUs (AMD EPYC).", "r²SCAN single point, 4 runs (11 atoms): from 19 s (144 k-points, light settings) to 34 s (144 k-points, spin-polarised, light settings) on 4 vCPUs (AMD EPYC), summing to 96 s.", "r²SCAN single point (11 atoms, 480 k-points): 12 s on 16 vCPUs (AMD EPYC).", "r²SCAN relaxation (11 atoms, 160 k-points, 6 steps): 13 s on 16 vCPUs (AMD EPYC).", "r²SCAN single point with band energies (11 atoms, 240 k-points, bands at 195 k-points): 23 s on 16 vCPUs (AMD EPYC).", "Together these used 20 vCPU-minutes."]}}